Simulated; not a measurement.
{"formula": "AgHg2InS4", "space_group": "I-42m", "property": "electric field gradients and quadrupole couplings", "method": {"name": "r²SCAN+rVV10", "program": "dft", "known_error": "These runs use's own PAW data, which differ from the ground state's."}, "notes": ["The gradients are for atoms at rest. Vzz is the tensor's principal value of largest size. A coupling is the size of eQVzz/h, for the isotope's tabulated quadrupole moment Q (Stone, IAEA, INDC(NDS)-0833, 2021).", "Spin–orbit coupling is left out, which can move the gradients at and beside Hg and In. In our tests it moved some heavy elements' by next to nothing, and Bi's in Bi₂Se₃ by over half.", "We haven't compared a gradient at Hg with measurement, so the known error doesn't cover it.", "The remaining notes are on the crystal's structure and ground state.", "The ground state's two gaps alone don't show whether spin–orbit coupling has inverted the bands.", "r²SCAN+rVV10 puts Cu's and Ag's filled d levels too high, so such a compound's gap is typically 0.6 to 1.1 eV too narrow, and can close."], "values": {"sites": {"Ag": {"Vzz_1e21_V_per_m2": 2.8, "asymmetry": 0.0}, "Hg": {"Vzz_1e21_V_per_m2": -0.32, "asymmetry": 0.0, "Vzz_axis": "along c", "isotope": "201Hg", "quadrupole_coupling_size_MHz": 3.01, "highest_NQR_line_MHz": 1.5}, "In": {"Vzz_1e21_V_per_m2": -0.121, "asymmetry": 0.0, "isotope": "115In", "quadrupole_coupling_size_MHz": 2.26, "highest_NQR_line_MHz": 0.376}, "S": {"Vzz_1e21_V_per_m2": -5.5, "asymmetry": 0.38, "isotope": "33S", "quadrupole_coupling_size_MHz": 9.24, "highest_NQR_line_MHz": 4.73}}}, "structure": {"cell": {"a": 5.883, "c": 11.514}, "sites": [["Ag", "2a", 0, 0, 0], ["Hg", "4d", 0, 0.5, 0.25], ["In", "2b", 0, 0, 0.5], ["S", "8i", 0.2457, 0.2457, 0.3789]], "relaxed_in": "r²SCAN+rVV10", "starting_structure": "a calculated one from the Alexandria database"}, "ground_state": {"method": "r²SCAN+rVV10", "program": "dft", "energy_above_hull_meV_per_atom": 23, "magnetic_order": "none"}, "run_times": {"this_property": ["r²SCAN+rVV10 single point with electric field gradients (8 atoms, 200 k-points): 26 s on 4 vCPUs (Intel Xeon)."]}}